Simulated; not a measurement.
{"material": "Ru on AlAs(110)", "family": "semiconductors under one contact", "design": {"semiconductor": "AlAs", "face": "(110)", "contact": "Ru"}, "name": "Ru on AlAs(110)", "semiconductor": "AlAs", "semiconductor_face": "(110)", "contact": "Ru", "contact_structure": "hcp", "contact_space_group": "P6_3/mmc", "spin": "none, so any magnetic order is left out", "terminating_element": null, "segregated_element": null, "method": "Periodic cells of alternating semiconductor and contact, each with two interfaces and its own orientation of the contact, which takes the strain. The learned potential PET-MAD chose each cell's endings and arrangement. Our DFT code then relaxed all but the semiconductor's middle in r²SCAN (PAW, 480 eV). A barrier joins r²SCAN's Fermi level to the bulk's HSE06 band edges through the electrostatic potential in that middle, with spin–orbit coupling in the valence edge. It and the interface energy are means of the cell's two interfaces. The interface energy is against the bulk semiconductor and the strained contact, whose strain energy is the learned potential's, at the chemical potentials given, which are in the middle of any range that is left free, and against the pure element for any added atoms. That with no reservoir has each cell at the potentials that favour it least, of those that the two crystals allow. A relaxation has settled once its forces are under 0.12 eV/Å and the next step promises under 0.03 eV, or once they are under 0.35 eV/Å and two steps have gained under 0.03 eV.", "check_against_measurements": {"summary": "The calculated electron barriers were compared with 84 published values, for cleanly laid metals and a few silicides on 16 semiconductors, and their difference between two semiconductors under one contact was 0.42 eV off (root mean square), or 0.38 eV without two partly finished cases. Diamond, SiC, GaN and ZnO were then set aside, as their barriers had been 0.6 to 1.2 eV off in separate checks of changing the contact, and on the other eleven it was 0.30 eV off, against 0.58 eV for predicting none, with barriers that were 0.16 eV too low on average, and nearly 0.4 eV on ZnS, ZnTe and CdTe. The difference between two contacts on one III–V crystal was worse than predicting none, and so was that between two nitrides or other such compounds on Si or Ge. On Ge, counting a later comparison, six of the seven contacts that were calculated under 0.35 eV measure 0.49 to 0.60. The ordered alloys, InAs, GaSb, AlSb, AlP, BP, BAs, BeTe, CdSe, the polar faces of CdS, compound contacts on any of these but Si and Ge, hole barriers, interface energies and the effect of changing the face are unchecked.", "properties": {"electron barrier": {"bar": "missed, with an error in a change of 0.42 eV, against a bar of 0.40 and 1.50 for predicting no change, once two partly finished cases are counted", "least_change_taken_as_resolved": "0.45 eV"}}, "failed": {"a barrier's change between two contacts on one III–V crystal": "an error in a change of 0.22 eV, against a bar of 0.40 and 0.17 for predicting no change", "a barrier's change between two nitrides or other such compounds on Si or Ge": "an error in a change of 0.36 eV, against a bar of 0.40 and 0.26 for predicting no change"}}, "notes": ["arsenic's chemical potential is against its layers as r²SCAN relaxed them, which lie much further apart than in grey arsenic", "every interface is clean and at 0 K; the search lets the outer 3 to 4 Å of each crystal mix, which for a reactive metal can take up most or all of the contact, as that may be only 11 Å thick", "the search is short and can miss the lowest arrangement, and the barriers have no image lowering or band bending", "the k-mesh is shifted to leave out the zone's centre, so states at a band's very edge aren't sampled; a negative barrier means that the Fermi level lies in the band, and its size is rough", "VASP supplied the band edges' small steps from the k-mesh to the true extrema, and the spin–orbit shift"], "caution": "Some of these results are doubtful; see the notes after them.", "electron_barrier_eV": 0.56, "hole_barrier_eV": 1.43, "hse06_band_gap_eV": 1.99, "interface_energy_J_per_m2": 1.39, "interface_energy_with_no_reservoir_J_per_m2": 1.5, "values_are": "means over the cells", "cells_without_a_result": 0, "barrier_standard_error_eV": 0.12, "barrier_standard_error_is": "from these cells' scatter", "chemical_potentials_against_the_elements_eV": {"Al": -0.63, "As": -0.63, "Ru": 0.0}, "cells": [{"contact_face": "(0001)", "contact_strains_percent": [2.3, -4.1], "area_angstrom2": 68.4, "formula": "Al44As42Ru74", "electron_barrier_eV": 0.52, "hole_barrier_eV": 1.48, "interface_energy_J_per_m2": 1.3, "rough_electron_barriers_at_the_semiconductors_upper_and_lower_faces_from_the_field_in_its_middle_eV": [0.7, 0.33], "k_mesh": [4, 4, 1], "largest_force_eV_per_angstrom": 0.047, "relaxation_settled": true, "thickest_mixed_layer_angstrom": 0.4, "contact_atoms": 74, "contact_atoms_over_3.6_angstrom_from_the_semiconductors": 46, "structure_from_the_learned_potential": {"lattice_angstrom": [[4.014, 5.676, 0.0], [-8.028, 5.676, 0.0], [-0.232, 1.414, 43.104]], "species": ["Ru", "Ru", "Ru", "Ru", "Ru", "Ru", "Ru", "Ru", "Ru", "Ru", "Ru", "Ru", "Al", "Ru", "Ru", "Ru", "Al", "Ru", "Ru", "Ru", "Ru", "Ru", "Al", "As", "Al", "As", "As", "Al", "As", "As", "As", "Al", "Al", "Al", "Al", "Al", "Al", "As", "As", "As", "Al", "As", "Al", "As", "Al", "As", "Al", "As", "Al", "As", "Al", "As", "Al", "As", "Al", "As", "Al", "As", "Al", "As", "Al", "As", "Al", "As", "Al", "As", "Al", "As", "Al", "As", "Al", "As", "Al", "As", "Al", "As", "Al", "As", "Al", "As", "Al", "As", "As", "As", "As", "Al", "Al", "Al", "Al", "As", "Al", "Al", "As", "As", "Al", "As", "Al", "As", "As", "Al", "Al", "Al", "As", "As", "As", "Ru", "Al", "Ru", "Ru", "Ru", "Ru", "Ru", "Ru", "Ru", "Ru", "Ru", "Ru", "Ru", "Ru", "Ru", "Ru", "Ru", "Ru", "Ru", "Ru", "Ru", "Ru", "Ru", "Ru", "Ru", "Ru", "Ru", "Ru", "Ru", "Ru", "Ru", "Ru", "Ru", "Ru", "Ru", "Ru", "Ru", "Ru", "Ru", "Ru", "Ru", "Ru", "Ru", "Ru", "Ru", "Ru", "Ru", "Ru", "Ru", "Ru", "Ru", "Ru", "Ru", "Ru", "Ru"], "cartesian_positions_angstrom": [[-4.373, 6.506, -16.401], [-4.745, 9.095, -16.355], [-1.825, 5.467, -16.374], [1.043, 1.875, -16.344], [0.334, 7.044, -16.36], [-2.179, 8.044, -16.336], [2.92, 5.949, -16.31], [0.729, 4.414, -16.288], [-4.038, 3.956, -16.295], [-1.443, 2.891, -16.284], [-6.568, 4.961, -16.284], [1.874, 7.129, -14.301], [-5.375, 7.72, -14.311], [-0.266, 5.658, -14.28], [-7.584, 6.09, -14.198], [-2.488, 4.1, -14.199], [-2.777, 6.636, -14.182], [-4.994, 5.194, -14.174], [-0.571, 8.215, -14.162], [-3.177, 9.174, -14.139], [0.001, 3.037, -13.929], [2.278, 4.602, -13.928], [-6.928, 7.374, -12.211], [0.512, 4.7, -12.238], [-1.774, 2.682, -12.185], [-4.028, 10.39, -12.193], [-3.961, 4.218, -12.138], [-2.019, 8.43, -12.109], [-2.024, 7.06, -10.081], [-5.987, 7.064, -10.012], [2.077, 7.194, -10.011], [-4.003, 5.601, -10.07], [0.077, 5.758, -10.05], [-4.01, 11.348, -9.906], [-1.998, 8.47, -8.034], [-6.048, 8.518, -8.014], [-1.995, 2.884, -7.983], [0.012, 4.296, -8.071], [-4.028, 4.243, -8.036], [-4.016, 9.868, -8.002], [-4.014, 5.676, -6.021], [-2.007, 7.095, -6.021], [-8.028, 5.676, -6.021], [-6.021, 7.095, -6.021], [0.0, 5.676, -6.021], [-2.007, 1.419, -6.021], [-2.007, 8.514, -4.014], [-4.014, 4.257, -4.014], [-6.021, 8.514, -4.014], [-4.014, 9.934, -4.014], [-2.007, 2.838, -4.014], [0.0, 4.257, -4.014], [-4.014, 5.676, -2.007], [-2.007, 7.095, -2.007], [0.0, 0.0, -2.007], [-6.021, 7.095, -2.007], [0.0, 5.676, -2.007], [-2.007, 1.419, -2.007], [-2.007, 8.514, 0.0], [-4.014, 4.257, 0.0], [-6.021, 8.514, 0.0], [-4.014, 9.934, 0.0], [-2.007, 2.838, 0.0], [0.0, 4.257, 0.0], [-4.014, 5.676, 2.007], [-2.007, 7.095, 2.007], [-8.028, 5.676, 2.007], [-6.021, 7.095, 2.007], [0.0, 5.676, 2.007], [-2.007, 1.419, 2.007], [-2.007, 8.514, 4.014], [-4.014, 4.257, 4.014], [2.007, 2.838, 4.014], [-4.014, 9.934, 4.014], [-2.007, 2.838, 4.014], [0.0, 4.257, 4.014], [-4.014, 5.676, 6.021], [-2.007, 7.095, 6.021], [-8.028, 5.676, 6.021], [-6.021, 7.095, 6.021], [0.0, 5.676, 6.021], [-2.007, 1.419, 6.021], [-4.015, 4.222, 8.009], [-4.034, 9.92, 8.035], [0.013, 4.306, 8.073], [-6.04, 8.52, 7.996], [-1.977, 2.86, 8.014], [-2.026, 8.5, 8.036], [-4.006, 5.623, 10.003], [-6.038, 6.978, 9.923], [-4.072, 11.311, 10.057], [0.043, 5.756, 10.088], [2.049, 7.183, 10.076], [-2.04, 7.091, 10.078], [-6.036, 8.514, 11.752], [-4.07, 4.202, 12.028], [-1.893, 2.985, 12.058], [-4.098, 9.994, 12.138], [0.135, 4.423, 12.148], [-2.114, 8.48, 12.115], [2.051, 4.771, 13.874], [-4.148, 5.471, 14.084], [-6.122, 7.583, 14.078], [-1.995, 7.039, 14.155], [-1.561, 1.775, 14.174], [0.221, 1.863, 15.845], [-3.459, 10.66, 15.989], [-5.64, 9.092, 15.998], [1.96, 5.999, 16.048], [-5.262, 6.492, 16.049], [-2.65, 5.503, 16.068], [-3.068, 8.137, 16.092], [-4.861, 3.921, 16.096], [-0.173, 4.457, 16.097], [-0.503, 7.041, 16.108], [-2.399, 2.961, 16.118], [0.84, 3.25, 18.106], [-4.248, 5.326, 18.162], [-1.337, 1.72, 18.163], [-4.634, 7.93, 18.171], [-2.068, 6.911, 18.18], [0.491, 5.836, 18.183], [-6.832, 6.371, 18.186], [-1.694, 4.316, 18.199], [3.025, 4.826, 18.201], [0.121, 8.432, 18.22], [-2.423, 9.489, 18.219], [-5.631, 9.104, 20.326], [2.047, 6.009, 20.334], [-0.508, 7.033, 20.344], [-3.066, 8.073, 20.337], [0.22, 1.883, 20.318], [-2.326, 2.908, 20.339], [-4.882, 3.945, 20.353], [-3.433, 10.656, 20.318], [-0.134, 4.449, 20.344], [-2.697, 5.496, 20.337], [-5.255, 6.523, 20.324], [-4.627, 7.925, 22.464], [3.04, 4.82, 22.486], [0.492, 5.851, 22.478], [-2.064, 6.887, 22.48], [-6.815, 6.373, 22.48], [-1.333, 1.723, 22.482], [0.128, 8.434, 22.49], [-2.436, 9.47, 22.479], [0.848, 3.271, 22.477], [-1.699, 4.307, 22.48], [-4.254, 5.346, 22.477], [-5.629, 9.108, 24.646], [2.041, 6.008, 24.637], [-0.494, 7.03, 24.629], [-3.049, 8.072, 24.625], [0.22, 1.874, 24.636], [-2.318, 2.909, 24.631], [-4.89, 3.957, 24.613], [-3.417, 10.651, 24.631], [-0.146, 4.464, 24.629], [-2.698, 5.479, 24.626], [-5.252, 6.525, 24.615]]}, "structure_relaxed_in_r2scan": {"lattice_angstrom": [[4.014, 5.676, 0.0], [-8.028, 5.676, 0.0], [-0.226, 1.414, 43.102]], "species": ["Ru", "Ru", "Ru", "Ru", "Ru", "Ru", "Ru", "Ru", "Ru", "Ru", "Ru", "Ru", "Al", "Ru", "Ru", "Ru", "Al", "Ru", "Ru", "Ru", "Ru", "Ru", "Al", "As", "Al", "As", "As", "Al", "As", "As", "As", "Al", "Al", "Al", "Al", "Al", "Al", "As", "As", "As", "Al", "As", "Al", "As", "Al", "As", "Al", "As", "Al", "As", "Al", "As", "Al", "As", "Al", "As", "Al", "As", "Al", "As", "Al", "As", "Al", "As", "Al", "As", "Al", "As", "Al", "As", "Al", "As", "Al", "As", "Al", "As", "Al", "As", "Al", "As", "Al", "As", "As", "As", "As", "Al", "Al", "Al", "Al", "As", "Al", "Al", "As", "As", "Al", "As", "Al", "As", "As", "Al", "Al", "Al", "As", "As", "As", "Ru", "Al", "Ru", "Ru", "Ru", "Ru", "Ru", "Ru", "Ru", "Ru", "Ru", "Ru", "Ru", "Ru", "Ru", "Ru", "Ru", "Ru", "Ru", "Ru", "Ru", "Ru", "Ru", "Ru", "Ru", "Ru", "Ru", "Ru", "Ru", "Ru", "Ru", "Ru", "Ru", "Ru", "Ru", "Ru", "Ru", "Ru", "Ru", "Ru", "Ru", "Ru", "Ru", "Ru", "Ru", "Ru", "Ru", "Ru", "Ru", "Ru", "Ru", "Ru", "Ru", "Ru", "Ru"], "cartesian_positions_angstrom": [[-4.384, 6.499, -16.43], [-4.762, 9.088, -16.375], [-1.846, 5.47, -16.394], [1.04, 1.883, -16.37], [0.331, 7.046, -16.36], [-2.202, 8.051, -16.373], [2.891, 5.957, -16.343], [0.714, 4.416, -16.348], [-4.056, 3.963, -16.307], [-1.45, 2.879, -16.306], [-6.565, 4.958, -16.286], [1.856, 7.138, -14.321], [-5.382, 7.722, -14.329], [-0.281, 5.633, -14.317], [-7.608, 6.09, -14.249], [-2.5, 4.086, -14.234], [-2.798, 6.632, -14.195], [-5.01, 5.19, -14.177], [-0.592, 8.197, -14.218], [-3.15, 9.181, -14.153], [-0.001, 3.008, -13.885], [2.265, 4.624, -13.952], [-6.918, 7.32, -12.218], [0.478, 4.74, -12.26], [-1.848, 2.63, -12.196], [-4.055, 10.376, -12.216], [-3.947, 4.246, -12.1], [-1.966, 8.442, -12.11], [-2.005, 7.084, -10.066], [-5.996, 7.044, -9.997], [2.079, 7.178, -9.997], [-3.981, 5.632, -10.066], [0.079, 5.757, -10.046], [-4.015, 11.33, -9.905], [-1.987, 8.484, -8.04], [-6.056, 8.512, -8.024], [-1.993, 2.886, -7.993], [0.013, 4.299, -8.057], [-4.018, 4.258, -8.03], [-4.02, 9.862, -7.987], [-4.014, 5.676, -6.021], [-2.007, 7.095, -6.021], [-8.028, 5.676, -6.021], [-6.021, 7.095, -6.021], [0.0, 5.676, -6.021], [-2.007, 1.419, -6.021], [-2.007, 8.514, -4.014], [-4.014, 4.257, -4.014], [-6.021, 8.514, -4.014], [-4.014, 9.934, -4.014], [-2.007, 2.838, -4.014], [0.0, 4.257, -4.014], [-4.014, 5.676, -2.007], [-2.007, 7.095, -2.007], [0.0, 0.0, -2.007], [-6.021, 7.095, -2.007], [0.0, 5.676, -2.007], [-2.007, 1.419, -2.007], [-2.007, 8.514, 0.0], [-4.014, 4.257, 0.0], [-6.021, 8.514, 0.0], [-4.014, 9.934, 0.0], [-2.007, 2.838, 0.0], [0.0, 4.257, 0.0], [-4.014, 5.676, 2.007], [-2.007, 7.095, 2.007], [-8.028, 5.676, 2.007], [-6.021, 7.095, 2.007], [0.0, 5.676, 2.007], [-2.007, 1.419, 2.007], [-2.007, 8.514, 4.014], [-4.014, 4.257, 4.014], [2.007, 2.838, 4.014], [-4.014, 9.934, 4.014], [-2.007, 2.838, 4.014], [0.0, 4.257, 4.014], [-4.014, 5.676, 6.021], [-2.007, 7.095, 6.021], [-8.028, 5.676, 6.021], [-6.021, 7.095, 6.021], [0.0, 5.676, 6.021], [-2.007, 1.419, 6.021], [-4.013, 4.226, 8.0], [-4.03, 9.92, 8.027], [0.011, 4.307, 8.063], [-6.039, 8.517, 8.009], [-1.98, 2.858, 8.023], [-2.023, 8.496, 8.05], [-4.002, 5.631, 9.999], [-6.044, 6.971, 9.922], [-4.076, 11.295, 10.069], [0.046, 5.752, 10.091], [2.05, 7.174, 10.064], [-2.034, 7.093, 10.081], [-6.032, 8.511, 11.755], [-4.072, 4.186, 11.987], [-1.899, 2.973, 12.05], [-4.118, 10.0, 12.151], [0.131, 4.394, 12.126], [-2.133, 8.492, 12.127], [1.971, 4.775, 13.918], [-4.132, 5.343, 14.114], [-6.107, 7.597, 14.102], [-1.945, 7.061, 14.156], [-1.534, 1.806, 14.182], [0.251, 1.879, 15.877], [-3.442, 10.65, 16.011], [-5.62, 9.102, 16.056], [1.974, 6.023, 16.078], [-5.24, 6.512, 16.084], [-2.674, 5.525, 16.079], [-3.042, 8.115, 16.116], [-4.865, 3.912, 16.108], [-0.128, 4.451, 16.104], [-0.48, 7.032, 16.119], [-2.402, 2.957, 16.115], [0.82, 3.256, 18.132], [-4.258, 5.327, 18.172], [-1.346, 1.734, 18.184], [-4.615, 7.93, 18.18], [-2.07, 6.912, 18.209], [0.49, 5.826, 18.186], [-6.826, 6.368, 18.203], [-1.685, 4.32, 18.18], [3.038, 4.84, 18.202], [0.124, 8.435, 18.214], [-2.437, 9.489, 18.224], [-5.628, 9.112, 20.312], [2.04, 6.022, 20.341], [-0.5, 7.039, 20.327], [-3.072, 8.083, 20.353], [0.221, 1.886, 20.311], [-2.319, 2.917, 20.301], [-4.885, 3.957, 20.341], [-3.43, 10.664, 20.316], [-0.125, 4.463, 20.342], [-2.706, 5.502, 20.308], [-5.253, 6.534, 20.317], [-4.629, 7.929, 22.457], [3.038, 4.826, 22.476], [0.486, 5.86, 22.478], [-2.068, 6.894, 22.486], [-6.812, 6.38, 22.484], [-1.337, 1.733, 22.474], [0.128, 8.443, 22.493], [-2.439, 9.477, 22.485], [0.845, 3.28, 22.488], [-1.705, 4.31, 22.461], [-4.252, 5.347, 22.463], [-5.626, 9.117, 24.622], [2.043, 6.016, 24.634], [-0.494, 7.04, 24.622], [-3.041, 8.083, 24.62], [0.225, 1.885, 24.628], [-2.322, 2.919, 24.628], [-4.878, 3.964, 24.633], [-3.436, 10.668, 24.618], [-0.152, 4.473, 24.632], [-2.701, 5.49, 24.611], [-5.261, 6.527, 24.62]]}}, {"contact_face": "(0001)", "contact_strains_percent": [2.3, -4.1], "area_angstrom2": 68.4, "formula": "Al43As44Ru87", "electron_barrier_eV": 0.36, "hole_barrier_eV": 1.64, "interface_energy_J_per_m2": 1.37, "k_mesh": [4, 4, 1], "largest_force_eV_per_angstrom": 0.098, "relaxation_settled": true, "thickest_mixed_layer_angstrom": 0.3, "contact_atoms": 87, "contact_atoms_over_3.6_angstrom_from_the_semiconductors": 63, "structure_from_the_learned_potential": {"lattice_angstrom": [[4.014, 5.676, 0.0], [-8.028, 5.676, 0.0], [-2.427, -1.375, 45.61]], "species": ["Ru", "Ru", "Ru", "Ru", "Ru", "Ru", "Ru", "Ru", "Ru", "Ru", "Ru", "Ru", "Ru", "Ru", "Ru", "Ru", "Ru", "Ru", "Ru", "Ru", "Ru", "Ru", "As", "As", "As", "As", "Al", "Al", "Al", "Al", "Al", "As", "As", "Al", "As", "As", "As", "As", "Al", "Al", "Al", "Al", "Al", "Al", "As", "As", "As", "Al", "As", "Al", "As", "Al", "As", "Al", "As", "Al", "As", "Al", "As", "Al", "As", "Al", "As", "Al", "As", "Al", "As", "Al", "As", "Al", "As", "Al", "As", "Al", "As", "Al", "As", "Al", "As", "Al", "As", "Al", "As", "Al", "As", "Al", "As", "Al", "As", "As", "As", "As", "Al", "Al", "Al", "Al", "Al", "As", "As", "Al", "As", "As", "Al", "Al", "As", "Al", "As", "As", "Ru", "Ru", "Ru", "Ru", "Ru", "Ru", "Al", "Ru", "Ru", "Ru", "Ru", "Ru", "Ru", "Ru", "Ru", "Ru", "Ru", "Ru", "Ru", "Ru", "Ru", "Ru", "Ru", "Ru", "Ru", "Ru", "Ru", "Ru", "Ru", "Ru", "Ru", "Ru", "Ru", "Ru", "Ru", "Ru", "Ru", "Ru", "Ru", "Ru", "Ru", "Ru", "Ru", "Ru", "Ru", "Ru", "Ru", "Ru", "Ru", "Ru", "Ru", "Ru", "Ru", "Ru", "Ru", "Ru", "Ru", "Ru", "Ru", "Ru", "Ru", "Ru", "Ru", "Ru", "Ru", "Ru"], "cartesian_positions_angstrom": [[2.315, 5.789, -18.511], [-3.852, 9.395, -18.464], [-0.96, 2.69, -18.469], [-2.049, 7.337, -18.451], [-7.145, 6.305, -18.452], [-0.226, 5.289, -18.454], [0.496, 7.849, -18.446], [-5.353, 4.26, -18.405], [1.611, 3.182, -18.43], [-2.803, 4.755, -18.422], [-4.627, 6.803, -18.405], [-4.264, 10.912, -16.427], [-1.318, 4.18, -16.372], [-3.172, 6.271, -16.353], [0.506, 2.135, -16.364], [1.228, 4.697, -16.365], [-4.969, 8.33, -16.342], [1.954, 7.313, -16.316], [-0.625, 6.799, -16.302], [-3.886, 3.682, -16.293], [-2.412, 8.808, -16.27], [-5.733, 5.752, -15.909], [2.381, 5.767, -14.466], [-2.341, 3.1, -14.444], [-6.155, 7.548, -14.34], [-2.064, 7.229, -14.293], [-0.226, 5.15, -14.328], [-3.215, 10.212, -14.316], [-4.088, 5.233, -14.193], [-6.032, 8.534, -12.081], [-1.964, 8.368, -11.997], [-3.919, 9.807, -12.01], [0.004, 4.316, -12.011], [-2.058, 3.007, -11.97], [-4.123, 4.32, -11.91], [2.028, 7.081, -10.108], [-6.041, 7.138, -10.055], [-1.99, 7.022, -9.986], [-3.98, 11.35, -10.07], [0.033, 5.676, -9.992], [-4.063, 5.719, -9.94], [-1.996, 2.819, -8.042], [-2.011, 8.514, -8.012], [-6.021, 8.526, -8.01], [-4.012, 9.941, -8.055], [0.005, 4.244, -8.02], [-4.013, 4.234, -8.013], [-4.014, 5.676, -6.021], [-2.007, 7.095, -6.021], [-8.028, 5.676, -6.021], [-6.021, 7.095, -6.021], [0.0, 5.676, -6.021], [-2.007, 1.419, -6.021], [-2.007, 8.514, -4.014], [-4.014, 4.257, -4.014], [-6.021, 8.514, -4.014], [-4.014, 9.934, -4.014], [-2.007, 2.838, -4.014], [0.0, 4.257, -4.014], [-4.014, 5.676, -2.007], [-2.007, 7.095, -2.007], [0.0, 0.0, -2.007], [-6.021, 7.095, -2.007], [0.0, 5.676, -2.007], [-2.007, 1.419, -2.007], [-2.007, 8.514, 0.0], [-4.014, 4.257, 0.0], [-6.021, 8.514, 0.0], [-4.014, 9.934, 0.0], [-2.007, 2.838, 0.0], [0.0, 4.257, 0.0], [-4.014, 5.676, 2.007], [-2.007, 7.095, 2.007], [-8.028, 5.676, 2.007], [-6.021, 7.095, 2.007], [0.0, 5.676, 2.007], [-2.007, 1.419, 2.007], [-2.007, 8.514, 4.014], [-4.014, 4.257, 4.014], [2.007, 2.838, 4.014], [-4.014, 9.934, 4.014], [-2.007, 2.838, 4.014], [0.0, 4.257, 4.014], [-4.014, 5.676, 6.021], [-2.007, 7.095, 6.021], [-8.028, 5.676, 6.021], [-6.021, 7.095, 6.021], [0.0, 5.676, 6.021], [-2.007, 1.419, 6.021], [-3.996, 4.175, 7.98], [-4.056, 9.961, 8.048], [0.014, 4.267, 8.096], [-2.061, 8.569, 7.945], [-1.968, 2.835, 8.004], [-6.018, 8.507, 8.044], [-3.985, 5.562, 9.948], [-0.044, 5.845, 9.993], [-2.122, 7.17, 9.907], [-5.953, 6.966, 9.989], [-4.006, 11.337, 10.071], [2.057, 7.152, 10.05], [-4.176, 4.398, 12.203], [-2.169, 8.09, 12.198], [-2.604, 2.398, 12.223], [-3.958, 10.298, 12.335], [-5.308, 7.193, 12.346], [1.242, 3.766, 12.364], [-0.51, 5.953, 12.454], [-3.772, 8.51, 13.987], [2.472, 4.942, 14.172], [-2.684, 3.932, 14.259], [-0.136, 4.406, 14.279], [-4.434, 5.895, 14.279], [0.687, 7.002, 14.295], [-0.822, 1.817, 14.317], [-1.93, 6.498, 14.318], [-6.989, 5.488, 14.339], [-1.203, 9.097, 14.342], [-6.393, 8.043, 14.35], [-4.136, 10.061, 16.37], [0.267, 8.517, 16.386], [-2.33, 8.012, 16.386], [-4.842, 7.482, 16.384], [-5.583, 4.909, 16.428], [1.336, 3.895, 16.428], [-0.475, 5.937, 16.437], [-3.023, 5.426, 16.442], [2.084, 6.44, 16.447], [-1.221, 3.365, 16.453], [0.616, 1.274, 16.485], [-0.102, 4.417, 18.574], [-0.837, 1.839, 18.567], [2.461, 4.923, 18.57], [-1.924, 6.492, 18.567], [-2.659, 3.897, 18.579], [0.629, 6.998, 18.577], [-3.755, 8.548, 18.557], [-4.482, 5.972, 18.565], [-1.197, 9.05, 18.57], [-6.296, 8.026, 18.567], [-7.034, 5.428, 18.577], [-1.21, 3.356, 20.725], [2.077, 6.45, 20.719], [1.345, 3.87, 20.715], [-3.033, 5.425, 20.714], [0.248, 8.518, 20.716], [-0.48, 5.939, 20.719], [-4.856, 7.486, 20.717], [-5.584, 4.902, 20.713], [-2.307, 8.006, 20.715], [0.618, 1.29, 20.717], [-4.127, 10.061, 20.717], [-0.101, 4.414, 22.86], [-0.827, 1.829, 22.864], [2.454, 4.927, 22.862], [-1.93, 6.486, 22.862], [-2.658, 3.902, 22.862], [0.63, 6.996, 22.861], [-3.75, 8.542, 22.864], [-4.483, 5.962, 22.862], [-1.199, 9.06, 22.872], [-6.302, 8.022, 22.864], [-7.033, 5.443, 22.864], [-1.212, 3.345, 24.998], [2.077, 6.447, 25.004], [1.35, 3.87, 25.003], [-3.038, 5.423, 25.002], [0.248, 8.521, 25.006], [-0.486, 5.941, 25.001], [-4.846, 7.485, 25.017], [-5.594, 4.91, 25.02], [-2.311, 8.008, 25.022], [0.623, 1.28, 25.008], [-4.123, 10.06, 25.015]]}, "structure_relaxed_in_r2scan": {"lattice_angstrom": [[4.014, 5.676, 0.0], [-8.028, 5.676, 0.0], [-2.431, -1.381, 45.578]], "species": ["Ru", "Ru", "Ru", "Ru", "Ru", "Ru", "Ru", "Ru", "Ru", "Ru", "Ru", "Ru", "Ru", "Ru", "Ru", "Ru", "Ru", "Ru", "Ru", "Ru", "Ru", "Ru", "As", "As", "As", "As", "Al", "Al", "Al", "Al", "Al", "As", "As", "Al", "As", "As", "As", "As", "Al", "Al", "Al", "Al", "Al", "Al", "As", "As", "As", "Al", "As", "Al", "As", "Al", "As", "Al", "As", "Al", "As", "Al", "As", "Al", "As", "Al", "As", "Al", "As", "Al", "As", "Al", "As", "Al", "As", "Al", "As", "Al", "As", "Al", "As", "Al", "As", "Al", "As", "Al", "As", "Al", "As", "Al", "As", "Al", "As", "As", "As", "As", "Al", "Al", "Al", "Al", "Al", "As", "As", "Al", "As", "As", "Al", "Al", "As", "Al", "As", "As", "Ru", "Ru", "Ru", "Ru", "Ru", "Ru", "Al", "Ru", "Ru", "Ru", "Ru", "Ru", "Ru", "Ru", "Ru", "Ru", "Ru", "Ru", "Ru", "Ru", "Ru", "Ru", "Ru", "Ru", "Ru", "Ru", "Ru", "Ru", "Ru", "Ru", "Ru", "Ru", "Ru", "Ru", "Ru", "Ru", "Ru", "Ru", "Ru", "Ru", "Ru", "Ru", "Ru", "Ru", "Ru", "Ru", "Ru", "Ru", "Ru", "Ru", "Ru", "Ru", "Ru", "Ru", "Ru", "Ru", "Ru", "Ru", "Ru", "Ru", "Ru", "Ru", "Ru", "Ru", "Ru", "Ru"], "cartesian_positions_angstrom": [[2.316, 5.78, -18.509], [-3.864, 9.386, -18.452], [-0.957, 2.678, -18.459], [-2.056, 7.335, -18.44], [-7.159, 6.317, -18.436], [-0.236, 5.288, -18.448], [0.486, 7.843, -18.434], [-5.356, 4.243, -18.404], [1.596, 3.187, -18.442], [-2.806, 4.767, -18.423], [-4.62, 6.802, -18.396], [-4.274, 10.91, -16.432], [-1.328, 4.186, -16.385], [-3.17, 6.272, -16.336], [0.506, 2.161, -16.355], [1.226, 4.716, -16.382], [-4.997, 8.357, -16.352], [1.953, 7.323, -16.324], [-0.623, 6.796, -16.293], [-3.876, 3.693, -16.329], [-2.423, 8.816, -16.265], [-5.741, 5.78, -15.957], [2.382, 5.786, -14.449], [-2.364, 3.081, -14.452], [-6.166, 7.539, -14.341], [-2.058, 7.264, -14.277], [-0.209, 5.147, -14.334], [-3.232, 10.211, -14.33], [-4.116, 5.2, -14.222], [-6.014, 8.538, -12.082], [-1.962, 8.357, -11.983], [-3.908, 9.806, -11.999], [0.013, 4.306, -12.014], [-2.05, 3.009, -11.975], [-4.122, 4.313, -11.915], [2.03, 7.087, -10.094], [-6.037, 7.142, -10.047], [-1.986, 7.015, -9.966], [-3.974, 11.349, -10.082], [0.038, 5.668, -10.002], [-4.063, 5.714, -9.951], [-1.993, 2.821, -8.054], [-2.012, 8.516, -8.023], [-6.018, 8.526, -8.023], [-4.011, 9.95, -8.047], [0.01, 4.249, -8.011], [-4.011, 4.238, -8.004], [-4.014, 5.676, -6.021], [-2.007, 7.095, -6.021], [-8.028, 5.676, -6.021], [-6.021, 7.095, -6.021], [0.0, 5.676, -6.021], [-2.007, 1.419, -6.021], [-2.007, 8.514, -4.014], [-4.014, 4.257, -4.014], [-6.021, 8.514, -4.014], [-4.014, 9.934, -4.014], [-2.007, 2.838, -4.014], [0.0, 4.257, -4.014], [-4.014, 5.676, -2.007], [-2.007, 7.095, -2.007], [0.0, 0.0, -2.007], [-6.021, 7.095, -2.007], [0.0, 5.676, -2.007], [-2.007, 1.419, -2.007], [-2.007, 8.514, 0.0], [-4.014, 4.257, 0.0], [-6.021, 8.514, 0.0], [-4.014, 9.934, 0.0], [-2.007, 2.838, 0.0], [0.0, 4.257, 0.0], [-4.014, 5.676, 2.007], [-2.007, 7.095, 2.007], [-8.028, 5.676, 2.007], [-6.021, 7.095, 2.007], [0.0, 5.676, 2.007], [-2.007, 1.419, 2.007], [-2.007, 8.514, 4.014], [-4.014, 4.257, 4.014], [2.007, 2.838, 4.014], [-4.014, 9.934, 4.014], [-2.007, 2.838, 4.014], [0.0, 4.257, 4.014], [-4.014, 5.676, 6.021], [-2.007, 7.095, 6.021], [-8.028, 5.676, 6.021], [-6.021, 7.095, 6.021], [0.0, 5.676, 6.021], [-2.007, 1.419, 6.021], [-4.003, 4.175, 7.963], [-4.062, 9.959, 8.032], [0.013, 4.276, 8.082], [-2.069, 8.563, 7.962], [-1.971, 2.838, 8.014], [-6.021, 8.5, 8.062], [-4.003, 5.558, 9.944], [-0.031, 5.847, 10.003], [-2.123, 7.154, 9.909], [-5.972, 6.96, 9.99], [-4.016, 11.325, 10.072], [2.057, 7.159, 10.047], [-4.166, 4.382, 12.192], [-2.192, 8.03, 12.219], [-2.584, 2.392, 12.245], [-3.978, 10.308, 12.333], [-5.369, 7.14, 12.376], [1.252, 3.762, 12.381], [-0.524, 5.899, 12.45], [-3.776, 8.512, 13.999], [2.479, 4.951, 14.212], [-2.675, 3.919, 14.292], [-0.131, 4.384, 14.291], [-4.411, 5.87, 14.28], [0.697, 6.988, 14.3], [-0.813, 1.825, 14.345], [-1.906, 6.496, 14.34], [-6.987, 5.504, 14.335], [-1.211, 9.1, 14.349], [-6.37, 8.052, 14.382], [-4.125, 10.081, 16.399], [0.267, 8.523, 16.389], [-2.325, 8.023, 16.391], [-4.832, 7.506, 16.398], [-5.578, 4.928, 16.406], [1.359, 3.909, 16.428], [-0.466, 5.956, 16.452], [-3.014, 5.438, 16.437], [2.099, 6.442, 16.456], [-1.216, 3.37, 16.474], [0.621, 1.288, 16.5], [-0.094, 4.432, 18.561], [-0.836, 1.841, 18.568], [2.466, 4.926, 18.582], [-1.927, 6.497, 18.556], [-2.67, 3.914, 18.576], [0.629, 7.013, 18.578], [-3.756, 8.563, 18.546], [-4.479, 5.977, 18.534], [-1.199, 9.062, 18.56], [-6.307, 8.045, 18.58], [-7.022, 5.432, 18.571], [-1.206, 3.374, 20.711], [2.08, 6.456, 20.703], [1.346, 3.877, 20.705], [-3.028, 5.432, 20.703], [0.253, 8.531, 20.705], [-0.48, 5.951, 20.727], [-4.854, 7.491, 20.709], [-5.58, 4.908, 20.698], [-2.303, 8.013, 20.699], [0.626, 1.291, 20.704], [-4.122, 10.073, 20.719], [-0.097, 4.418, 22.85], [-0.83, 1.835, 22.847], [2.457, 4.925, 22.862], [-1.926, 6.484, 22.857], [-2.658, 3.897, 22.869], [0.63, 7.001, 22.847], [-3.753, 8.544, 22.845], [-4.479, 5.961, 22.837], [-1.201, 9.06, 22.869], [-6.3, 8.022, 22.868], [-7.03, 5.431, 22.859], [-1.211, 3.341, 24.99], [2.079, 6.444, 24.986], [1.353, 3.862, 24.999], [-3.04, 5.421, 24.983], [0.251, 8.521, 25.003], [-0.486, 5.942, 25.004], [-4.849, 7.476, 25.014], [-5.596, 4.906, 25.011], [-2.308, 8.0, 25.012], [0.622, 1.274, 24.984], [-4.126, 10.051, 25.041]]}}, {"contact_face": "(0001)", "contact_strains_percent": [-1.0, -3.0], "area_angstrom2": 91.1, "formula": "Al60As62Ru120", "electron_barrier_eV": 0.48, "hole_barrier_eV": 1.52, "interface_energy_J_per_m2": 1.44, "k_mesh": [4, 2, 1], "largest_force_eV_per_angstrom": 0.068, "relaxation_settled": true, "thickest_mixed_layer_angstrom": 0.0, "contact_atoms": 120, "contact_atoms_over_3.6_angstrom_from_the_semiconductors": 90, "structure_from_the_learned_potential": {"lattice_angstrom": [[-8.028, 0.0, 0.0], [-4.014, -11.353, 0.0], [-1.348, 5.5, 47.644]], "species": ["Ru", "Ru", "Ru", "Ru", "Ru", "Ru", "Ru", "Ru", "Ru", "Ru", "Ru", "Ru", "Ru", "Ru", "Ru", "Ru", "Ru", "Ru", "Ru", "Ru", "Ru", "Ru", "Ru", "Ru", "Ru", "Ru", "Ru", "Ru", "Ru", "Ru", "As", "As", "As", "As", "As", "Al", "Al", "Al", "Al", "Al", "Al", "Al", "Al", "As", "As", "As", "As", "As", "As", "As", "As", "Al", "Al", "Al", "Al", "Al", "Al", "Al", "Al", "As", "As", "As", "As", "Al", "As", "Al", "As", "Al", "As", "Al", "As", "Al", "As", "Al", "As", "Al", "As", "Al", "As", "Al", "As", "Al", "As", "Al", "As", "Al", "As", "Al", "As", "Al", "As", "Al", "As", "Al", "As", "Al", "As", "Al", "As", "Al", "As", "Al", "As", "Al", "As", "Al", "As", "Al", "As", "Al", "As", "Al", "As", "Al", "As", "Al", "As", "Al", "As", "As", "As", "As", "As", "Al", "Al", "Al", "Al", "Al", "Al", "As", "Al", "Al", "As", "As", "As", "As", "As", "Al", "Al", "Al", "As", "As", "Al", "Al", "Al", "Al", "Al", "As", "As", "As", "As", "As", "Ru", "Ru", "Ru", "Ru", "Ru", "Ru", "Ru", "Ru", "Ru", "Ru", "Ru", "Ru", "Ru", "Ru", "Ru", "Ru", "Ru", "Ru", "Ru", "Ru", "Ru", "Ru", "Ru", "Ru", "Ru", "Ru", "Ru", "Ru", "Ru", "Ru", "Ru", "Ru", "Ru", "Ru", "Ru", "Ru", "Ru", "Ru", "Ru", "Ru", "Ru", "Ru", "Ru", "Ru", "Ru", "Ru", "Ru", "Ru", "Ru", "Ru", "Ru", "Ru", "Ru", "Ru", "Ru", "Ru", "Ru", "Ru", "Ru", "Ru", "Ru", "Ru", "Ru", "Ru", "Ru", "Ru", "Ru", "Ru", "Ru", "Ru", "Ru", "Ru", "Ru", "Ru", "Ru", "Ru", "Ru", "Ru", "Ru", "Ru", "Ru", "Ru", "Ru", "Ru", "Ru", "Ru", "Ru", "Ru", "Ru", "Ru"], "cartesian_positions_angstrom": [[-6.017, -7.52, -18.501], [-4.678, -9.788, -18.447], [-7.358, -9.789, -18.446], [-3.34, -7.533, -18.466], [-8.695, -7.532, -18.464], [-4.669, -5.252, -18.462], [-7.366, -5.251, -18.463], [-2.004, -0.724, -18.427], [-6.017, -2.982, -18.41], [-7.335, -0.711, -18.388], [-4.699, -0.712, -18.389], [-8.7, -2.975, -18.395], [-3.334, -2.975, -18.397], [-10.031, -9.813, -18.366], [-2.004, -5.256, -18.384], [-6.015, -4.543, -16.373], [-0.696, 0.048, -16.329], [-3.334, -9.036, -16.322], [-3.307, 0.047, -16.327], [-8.695, -9.036, -16.32], [-4.647, -6.769, -16.371], [-7.383, -6.768, -16.369], [-6.014, -9.071, -16.3], [-8.685, -4.508, -16.291], [-3.346, -4.506, -16.292], [-2.0, -2.246, -16.276], [-7.37, -2.258, -16.247], [-4.659, -2.259, -16.248], [-10.03, -6.806, -16.297], [-6.014, 0.04, -15.962], [-6.013, -7.419, -14.533], [-6.012, -3.176, -14.418], [-10.03, -9.54, -14.302], [-6.014, -10.526, -14.29], [-2.001, -3.952, -14.238], [-7.676, -0.712, -14.24], [-4.354, -0.716, -14.239], [-3.421, -6.204, -14.26], [-8.61, -6.209, -14.259], [-6.011, -8.498, -12.233], [-1.999, -2.799, -12.044], [-10.026, -8.573, -11.976], [-6.013, -2.813, -11.943], [-8.088, -7.109, -12.001], [-3.936, -7.107, -12.001], [-4.015, -1.408, -11.938], [-8.009, -1.409, -11.94], [-6.015, -9.87, -10.124], [-2.001, -4.239, -10.056], [-6.016, -4.329, -10.045], [-10.031, -9.976, -9.999], [-8.058, 0.042, -9.977], [-3.974, 0.044, -9.977], [-8.058, -5.686, -10.014], [-3.972, -5.685, -10.014], [-6.018, -8.52, -8.043], [-6.018, -2.85, -8.037], [-10.032, -8.512, -8.008], [-2.004, -2.841, -8.016], [-4.006, -1.428, -8.028], [-8.029, -1.429, -8.027], [-4.009, -7.103, -8.028], [-8.026, -7.103, -8.027], [-8.028, -5.676, -6.021], [-10.034, -9.934, -6.021], [-4.014, -5.676, -6.021], [-6.021, -9.934, -6.021], [-4.014, 0.0, -6.021], [-6.021, -4.257, -6.021], [0.0, 0.0, -6.021], [-2.007, -4.257, -6.021], [-6.021, -2.838, -4.014], [-8.028, -7.095, -4.014], [-2.007, -2.838, -4.014], [-4.014, -7.095, -4.014], [-6.021, -8.514, -4.014], [-4.014, -1.419, -4.014], [-10.034, -8.514, -4.014], [-8.028, -1.419, -4.014], [-4.014, 0.0, -2.007], [-6.021, -4.257, -2.007], [0.0, 0.0, -2.007], [-2.007, -4.257, -2.007], [-4.014, -5.676, -2.007], [-6.021, -9.934, -2.007], [-8.028, -5.676, -2.007], [-10.034, -9.934, -2.007], [-6.021, -8.514, 0.0], [-4.014, -1.419, 0.0], [-10.034, -8.514, 0.0], [-8.028, -1.419, 0.0], [-2.007, -2.838, 0.0], [-4.014, -7.095, 0.0], [-6.021, -2.838, 0.0], [-8.028, -7.095, 0.0], [-4.014, -5.676, 2.007], [-6.021, -9.934, 2.007], [-8.028, -5.676, 2.007], [-10.034, -9.934, 2.007], [0.0, 0.0, 2.007], [-2.007, -4.257, 2.007], [-4.014, 0.0, 2.007], [-6.021, -4.257, 2.007], [-2.007, -2.838, 4.014], [-4.014, -7.095, 4.014], [-6.021, -2.838, 4.014], [-8.028, -7.095, 4.014], [-10.034, -8.514, 4.014], [-8.028, -1.419, 4.014], [-6.021, -8.514, 4.014], [-4.014, -1.419, 4.014], [0.0, 0.0, 6.021], [-2.007, -4.257, 6.021], [-4.014, 0.0, 6.021], [-6.021, -4.257, 6.021], [-8.028, -5.676, 6.021], [-10.034, -9.934, 6.021], [-4.014, -5.676, 6.021], [-6.021, -9.934, 6.021], [-8.041, -1.449, 8.017], [-4.005, -1.45, 8.017], [-4.016, -7.082, 8.038], [-8.031, -7.082, 8.038], [-10.038, -8.491, 7.996], [-6.024, -8.49, 8.019], [-2.01, -2.877, 8.036], [-6.023, -2.863, 8.043], [-8.077, 0.056, 9.931], [-3.977, 0.056, 9.931], [-10.04, -9.985, 9.953], [-4.013, -5.713, 10.07], [-8.039, -5.714, 10.072], [-6.027, -9.857, 10.076], [-6.026, -4.309, 10.086], [-2.012, -4.285, 10.092], [-8.046, -1.341, 11.916], [-4.003, -1.34, 11.917], [-6.025, -2.709, 11.926], [-10.041, -8.584, 11.921], [-2.011, -2.759, 12.013], [-3.987, -7.182, 12.05], [-8.067, -7.181, 12.053], [-6.027, -8.603, 12.233], [-7.777, -0.529, 14.191], [-4.278, -0.529, 14.191], [-3.396, -6.179, 14.252], [-8.661, -6.172, 14.253], [-2.016, -3.869, 14.218], [-10.049, -9.356, 14.284], [-6.029, -10.187, 14.313], [-6.03, -5.832, 14.43], [-6.032, -2.825, 14.42], [-6.029, 0.211, 15.85], [-2.016, -2.037, 16.258], [-8.711, -4.294, 16.288], [-3.349, -4.294, 16.289], [-7.391, -2.023, 16.275], [-4.67, -2.022, 16.277], [-10.045, -6.59, 16.325], [-8.71, -8.829, 16.298], [-3.349, -8.829, 16.299], [-4.72, -11.079, 16.298], [-7.34, -11.078, 16.299], [-6.029, -4.282, 16.317], [-4.692, -6.598, 16.341], [-7.368, -6.599, 16.341], [-6.028, -8.81, 16.376], [-2.016, -3.54, 18.368], [-10.043, -8.11, 18.388], [-6.03, -1.262, 18.37], [-8.722, -10.376, 18.384], [-11.365, -10.376, 18.385], [-3.345, -1.271, 18.398], [-0.686, -1.271, 18.398], [-7.371, -3.551, 18.417], [-8.701, -5.812, 18.435], [-3.358, -5.812, 18.436], [-4.688, -3.551, 18.418], [-6.029, -10.34, 18.445], [-7.373, -8.088, 18.467], [-4.686, -8.088, 18.468], [-6.03, -5.826, 18.489], [-8.712, -8.845, 20.586], [-3.347, -8.845, 20.587], [-10.043, -11.111, 20.566], [-6.029, -8.833, 20.612], [-4.684, -11.102, 20.571], [-7.365, -2.019, 20.566], [-7.375, -11.102, 20.57], [-2.016, -2.024, 20.576], [-8.713, -4.287, 20.586], [-4.694, -2.019, 20.566], [-3.346, -4.288, 20.586], [-10.043, -6.568, 20.589], [-6.029, -4.292, 20.591], [-4.684, -6.563, 20.607], [-7.375, -6.563, 20.607], [-8.706, -10.361, 22.736], [-11.378, -10.361, 22.737], [-6.028, -1.278, 22.729], [-6.029, -10.362, 22.737], [-0.676, -1.276, 22.723], [-7.368, -3.548, 22.734], [-3.354, -1.276, 22.723], [-2.015, -3.546, 22.734], [-8.708, -5.817, 22.748], [-4.689, -3.548, 22.733], [-3.349, -5.817, 22.747], [-10.042, -8.09, 22.739], [-6.028, -5.819, 22.754], [-4.685, -8.091, 22.75], [-7.371, -8.09, 22.751], [-8.707, -8.834, 24.902], [-3.351, -8.832, 24.906], [-10.04, -11.104, 24.887], [-6.027, -8.833, 24.902], [-4.692, -11.104, 24.888], [-7.367, -2.024, 24.876], [-7.367, -11.105, 24.89], [-2.017, -2.024, 24.885], [-8.707, -4.294, 24.898], [-4.688, -2.026, 24.884], [-3.352, -4.298, 24.896], [-10.044, -6.567, 24.906], [-6.026, -4.295, 24.897], [-4.687, -6.566, 24.906], [-7.367, -6.563, 24.906], [-8.696, -10.355, 27.045], [-11.379, -10.354, 27.037], [-6.022, -1.279, 27.027], [-6.035, -10.355, 27.044], [-0.681, -1.278, 27.027], [-7.366, -3.553, 27.037], [-3.352, -1.27, 27.036], [-2.024, -3.555, 27.044], [-8.712, -5.824, 27.062], [-4.679, -3.556, 27.044], [-3.351, -5.82, 27.067], [-10.039, -8.088, 27.075], [-6.019, -5.825, 27.062], [-4.692, -8.089, 27.075], [-7.365, -8.091, 27.052]]}, "structure_relaxed_in_r2scan": {"lattice_angstrom": [[-8.028, 0.0, 0.0], [-4.014, -11.353, 0.0], [-1.341, 5.639, 47.642]], "species": ["Ru", "Ru", "Ru", "Ru", "Ru", "Ru", "Ru", "Ru", "Ru", "Ru", "Ru", "Ru", "Ru", "Ru", "Ru", "Ru", "Ru", "Ru", "Ru", "Ru", "Ru", "Ru", "Ru", "Ru", "Ru", "Ru", "Ru", "Ru", "Ru", "Ru", "As", "As", "As", "As", "As", "Al", "Al", "Al", "Al", "Al", "Al", "Al", "Al", "As", "As", "As", "As", "As", "As", "As", "As", "Al", "Al", "Al", "Al", "Al", "Al", "Al", "Al", "As", "As", "As", "As", "Al", "As", "Al", "As", "Al", "As", "Al", "As", "Al", "As", "Al", "As", "Al", "As", "Al", "As", "Al", "As", "Al", "As", "Al", "As", "Al", "As", "Al", "As", "Al", "As", "Al", "As", "Al", "As", "Al", "As", "Al", "As", "Al", "As", "Al", "As", "Al", "As", "Al", "As", "Al", "As", "Al", "As", "Al", "As", "Al", "As", "Al", "As", "Al", "As", "As", "As", "As", "As", "Al", "Al", "Al", "Al", "Al", "Al", "As", "Al", "Al", "As", "As", "As", "As", "As", "Al", "Al", "Al", "As", "As", "Al", "Al", "Al", "Al", "Al", "As", "As", "As", "As", "As", "Ru", "Ru", "Ru", "Ru", "Ru", "Ru", "Ru", "Ru", "Ru", "Ru", "Ru", "Ru", "Ru", "Ru", "Ru", "Ru", "Ru", "Ru", "Ru", "Ru", "Ru", "Ru", "Ru", "Ru", "Ru", "Ru", "Ru", "Ru", "Ru", "Ru", "Ru", "Ru", "Ru", "Ru", "Ru", "Ru", "Ru", "Ru", "Ru", "Ru", "Ru", "Ru", "Ru", "Ru", "Ru", "Ru", "Ru", "Ru", "Ru", "Ru", "Ru", "Ru", "Ru", "Ru", "Ru", "Ru", "Ru", "Ru", "Ru", "Ru", "Ru", "Ru", "Ru", "Ru", "Ru", "Ru", "Ru", "Ru", "Ru", "Ru", "Ru", "Ru", "Ru", "Ru", "Ru", "Ru", "Ru", "Ru", "Ru", "Ru", "Ru", "Ru", "Ru", "Ru", "Ru", "Ru", "Ru", "Ru", "Ru", "Ru"], "cartesian_positions_angstrom": [[-6.022, -7.684, -18.51], [-4.672, -9.959, -18.461], [-7.371, -9.961, -18.458], [-3.352, -7.703, -18.439], [-8.693, -7.706, -18.437], [-4.675, -5.426, -18.46], [-7.363, -5.431, -18.457], [-2.01, -0.9, -18.463], [-6.023, -3.162, -18.445], [-7.338, -0.891, -18.418], [-4.706, -0.89, -18.416], [-8.703, -3.139, -18.4], [-3.342, -3.14, -18.4], [-10.036, -9.969, -18.421], [-2.009, -5.429, -18.426], [-6.021, -4.691, -16.381], [-0.708, -0.128, -16.384], [-3.334, -9.214, -16.342], [-3.311, -0.126, -16.381], [-8.71, -9.216, -16.334], [-4.664, -6.935, -16.348], [-7.385, -6.934, -16.347], [-6.02, -9.251, -16.358], [-8.7, -4.672, -16.346], [-3.341, -4.67, -16.345], [-2.009, -2.415, -16.305], [-7.36, -2.422, -16.283], [-4.681, -2.422, -16.274], [-10.035, -6.961, -16.326], [-6.02, -0.109, -16.164], [-6.02, -7.693, -14.524], [-6.02, -3.357, -14.386], [-10.039, -9.74, -14.294], [-6.021, -10.732, -14.383], [-2.008, -4.028, -14.261], [-7.65, -0.862, -14.302], [-4.399, -0.854, -14.296], [-3.417, -6.3, -14.285], [-8.629, -6.295, -14.284], [-6.021, -8.332, -12.106], [-2.007, -2.825, -12.08], [-10.034, -8.61, -12.013], [-6.021, -2.86, -11.932], [-8.129, -7.079, -11.978], [-3.912, -7.079, -11.978], [-4.035, -1.449, -11.961], [-8.006, -1.449, -11.964], [-6.022, -9.884, -10.135], [-2.007, -4.213, -10.04], [-6.021, -4.352, -10.016], [-10.034, -9.983, -10.008], [-8.055, 0.024, -10.022], [-3.988, 0.022, -10.02], [-8.086, -5.678, -9.994], [-3.956, -5.677, -9.994], [-6.021, -8.526, -8.059], [-6.021, -2.847, -8.047], [-10.035, -8.525, -8.025], [-2.007, -2.825, -8.019], [-4.012, -1.417, -8.026], [-8.03, -1.416, -8.028], [-4.009, -7.112, -8.011], [-8.033, -7.112, -8.011], [-8.028, -5.676, -6.021], [-10.034, -9.934, -6.021], [-4.014, -5.676, -6.021], [-6.021, -9.934, -6.021], [-4.014, 0.0, -6.021], [-6.021, -4.257, -6.021], [0.0, 0.0, -6.021], [-2.007, -4.257, -6.021], [-6.021, -2.838, -4.014], [-8.028, -7.095, -4.014], [-2.007, -2.838, -4.014], [-4.014, -7.095, -4.014], [-6.021, -8.514, -4.014], [-4.014, -1.419, -4.014], [-10.034, -8.514, -4.014], [-8.028, -1.419, -4.014], [-4.014, 0.0, -2.007], [-6.021, -4.257, -2.007], [0.0, 0.0, -2.007], [-2.007, -4.257, -2.007], [-4.014, -5.676, -2.007], [-6.021, -9.934, -2.007], [-8.028, -5.676, -2.007], [-10.034, -9.934, -2.007], [-6.021, -8.514, 0.0], [-4.014, -1.419, 0.0], [-10.034, -8.514, 0.0], [-8.028, -1.419, 0.0], [-2.007, -2.838, 0.0], [-4.014, -7.095, 0.0], [-6.021, -2.838, 0.0], [-8.028, -7.095, 0.0], [-4.014, -5.676, 2.007], [-6.021, -9.934, 2.007], [-8.028, -5.676, 2.007], [-10.034, -9.934, 2.007], [0.0, 0.0, 2.007], [-2.007, -4.257, 2.007], [-4.014, 0.0, 2.007], [-6.021, -4.257, 2.007], [-2.007, -2.838, 4.014], [-4.014, -7.095, 4.014], [-6.021, -2.838, 4.014], [-8.028, -7.095, 4.014], [-10.034, -8.514, 4.014], [-8.028, -1.419, 4.014], [-6.021, -8.514, 4.014], [-4.014, -1.419, 4.014], [0.0, 0.0, 6.021], [-2.007, -4.257, 6.021], [-4.014, 0.0, 6.021], [-6.021, -4.257, 6.021], [-8.028, -5.676, 6.021], [-10.034, -9.934, 6.021], [-4.014, -5.676, 6.021], [-6.021, -9.934, 6.021], [-8.038, -1.446, 8.012], [-4.004, -1.446, 8.012], [-4.012, -7.074, 8.035], [-8.03, -7.074, 8.034], [-10.035, -8.487, 8.006], [-6.021, -8.486, 8.031], [-2.007, -2.874, 8.046], [-6.021, -2.864, 8.055], [-8.069, 0.055, 9.944], [-3.974, 0.054, 9.944], [-10.035, -9.981, 9.94], [-3.996, -5.716, 10.092], [-8.047, -5.716, 10.091], [-6.021, -9.853, 10.067], [-6.021, -4.318, 10.077], [-2.007, -4.262, 10.099], [-8.024, -1.321, 11.936], [-4.016, -1.324, 11.933], [-6.021, -2.709, 11.906], [-10.038, -8.625, 11.943], [-2.006, -2.721, 12.028], [-3.966, -7.193, 12.059], [-8.079, -7.194, 12.056], [-6.023, -8.6, 12.235], [-7.72, -0.492, 14.228], [-4.316, -0.483, 14.221], [-3.38, -6.188, 14.268], [-8.663, -6.2, 14.269], [-2.0, -3.771, 14.24], [-10.02, -9.605, 14.25], [-6.022, -10.168, 14.297], [-6.021, -5.9, 14.42], [-6.021, -2.872, 14.394], [-6.024, 0.225, 16.256], [-2.007, -2.074, 16.25], [-8.708, -4.32, 16.293], [-3.33, -4.318, 16.282], [-7.362, -2.05, 16.283], [-4.674, -2.05, 16.28], [-10.038, -6.602, 16.329], [-8.708, -8.851, 16.296], [-3.328, -8.848, 16.292], [-4.721, -11.112, 16.309], [-7.315, -11.115, 16.305], [-6.016, -4.303, 16.325], [-4.685, -6.608, 16.356], [-7.354, -6.608, 16.352], [-6.018, -8.835, 16.345], [-2.004, -3.56, 18.384], [-10.032, -8.124, 18.406], [-6.017, -1.293, 18.38], [-8.696, -10.381, 18.372], [-11.372, -10.381, 18.366], [-3.331, -1.293, 18.39], [-0.682, -1.293, 18.391], [-7.366, -3.57, 18.411], [-8.693, -5.833, 18.427], [-3.347, -5.829, 18.427], [-4.673, -3.568, 18.409], [-6.02, -10.349, 18.45], [-7.365, -8.113, 18.44], [-4.675, -8.111, 18.437], [-6.021, -5.845, 18.477], [-8.697, -8.873, 20.574], [-3.336, -8.874, 20.563], [-10.031, -11.139, 20.54], [-6.016, -8.866, 20.59], [-4.672, -11.143, 20.549], [-7.358, -2.05, 20.533], [-7.361, -11.142, 20.551], [-2.004, -2.056, 20.562], [-8.697, -4.324, 20.567], [-4.677, -2.052, 20.548], [-3.338, -4.322, 20.562], [-10.032, -6.601, 20.555], [-6.015, -4.319, 20.563], [-4.667, -6.598, 20.569], [-7.364, -6.596, 20.576], [-8.699, -10.382, 22.733], [-11.371, -10.381, 22.729], [-6.022, -1.3, 22.729], [-6.022, -10.382, 22.742], [-0.669, -1.298, 22.729], [-7.363, -3.568, 22.733], [-3.347, -1.298, 22.727], [-2.006, -3.569, 22.728], [-8.698, -5.837, 22.736], [-4.681, -3.568, 22.718], [-3.345, -5.838, 22.738], [-10.037, -8.108, 22.74], [-6.021, -5.839, 22.748], [-4.682, -8.11, 22.731], [-7.362, -8.11, 22.729], [-8.697, -8.867, 24.885], [-3.35, -8.865, 24.882], [-10.033, -11.136, 24.877], [-6.023, -8.867, 24.884], [-4.687, -11.136, 24.88], [-7.359, -2.054, 24.857], [-7.359, -11.137, 24.87], [-2.01, -2.057, 24.882], [-8.702, -4.326, 24.897], [-4.685, -2.055, 24.879], [-3.349, -4.328, 24.875], [-10.036, -6.598, 24.888], [-6.02, -4.324, 24.888], [-4.685, -6.597, 24.888], [-7.359, -6.593, 24.879], [-8.701, -10.378, 27.05], [-11.378, -10.378, 27.032], [-6.02, -1.294, 27.04], [-6.03, -10.376, 27.059], [-0.686, -1.293, 27.043], [-7.366, -3.571, 27.046], [-3.351, -1.293, 27.058], [-2.021, -3.571, 27.039], [-8.714, -5.845, 27.059], [-4.682, -3.57, 27.035], [-3.35, -5.837, 27.057], [-10.039, -8.108, 27.063], [-6.02, -5.848, 27.067], [-4.692, -8.107, 27.068], [-7.365, -8.113, 27.058]]}}, {"contact_face": "(10-10)", "contact_strains_percent": [3.3, -4.3], "area_angstrom2": 91.1, "formula": "Al54As52Ru94", "electron_barrier_eV": 0.91, "hole_barrier_eV": 1.08, "interface_energy_J_per_m2": 1.47, "rough_electron_barriers_at_the_semiconductors_upper_and_lower_faces_from_the_field_in_its_middle_eV": [1.02, 0.8], "k_mesh": [4, 2, 1], "largest_force_eV_per_angstrom": 0.059, "relaxation_settled": true, "thickest_mixed_layer_angstrom": 1.5, "contact_atoms": 94, "contact_atoms_over_3.6_angstrom_from_the_semiconductors": 55, "structure_from_the_learned_potential": {"lattice_angstrom": [[4.014, 5.676, 0.0], [-12.041, 5.676, 0.0], [-4.394, 1.975, 40.179]], "species": ["Ru", "Ru", "Ru", "Ru", "Ru", "Ru", "Ru", "Ru", "Ru", "Ru", "Ru", "Ru", "Ru", "Ru", "Ru", "Ru", "Ru", "Ru", "Ru", "Ru", "Ru", "Ru", "Ru", "Ru", "Ru", "Ru", "Ru", "Ru", "Ru", "Ru", "Al", "Ru", "As", "Al", "Al", "Al", "Al", "As", "Ru", "As", "As", "As", "As", "As", "As", "Al", "Al", "Al", "Al", "Al", "Al", "Al", "Al", "As", "As", "As", "As", "Al", "As", "Al", "As", "Al", "As", "Al", "As", "Al", "As", "Al", "As", "Al", "As", "Al", "As", "Al", "As", "Al", "As", "Al", "As", "Al", "As", "Al", "As", "Al", "As", "Al", "As", "Al", "As", "Al", "As", "Al", "As", "Al", "As", "Al", "As", "Al", "As", "Al", "As", "Al", "As", "Al", "As", "Al", "As", "Al", "As", "Al", "As", "Al", "As", "As", "As", "As", "As", "Al", "Al", "Al", "Al", "Al", "Al", "Al", "As", "As", "Al", "As", "As", "As", "As", "As", "Al", "Al", "Al", "As", "Ru", "Al", "Ru", "Ru", "Ru", "Ru", "Ru", "Ru", "Ru", "Ru", "Al", "Ru", "Ru", "Ru", "Ru", "Ru", "Ru", "Ru", "Ru", "Ru", "Ru", "Ru", "Ru", "Ru", "Ru", "Ru", "Ru", "Ru", "Ru", "Ru", "Ru", "Ru", "Ru", "Ru", "Ru", "Ru", "Ru", "Ru", "Ru", "Ru", "Ru", "Ru", "Ru", "Ru", "Ru", "Ru", "Ru", "Ru", "Ru", "Ru", "Ru", "Ru", "Ru", "Ru", "Ru", "Ru", "Ru", "Ru", "Ru", "Ru", "Ru", "Ru", "Ru", "Ru"], "cartesian_positions_angstrom": [[-7.831, 10.795, -17.009], [-6.813, 6.533, -16.996], [-0.778, 3.718, -16.978], [-9.324, 5.835, -16.998], [1.713, 4.411, -16.982], [-3.285, 3.002, -16.96], [-4.302, 7.265, -16.959], [-1.783, 7.991, -16.945], [-6.072, 9.015, -16.224], [-8.573, 8.315, -16.218], [-2.54, 5.475, -16.2], [0.975, 1.933, -16.213], [-1.517, 1.238, -16.182], [-0.036, 6.199, -16.176], [-7.551, 4.075, -16.139], [-5.052, 4.798, -16.14], [-10.556, 5.464, -14.746], [2.939, 4.8, -14.727], [-2.004, 3.336, -14.667], [-8.117, 6.159, -14.67], [-4.513, 2.663, -14.664], [-5.628, 6.922, -14.638], [-3.044, 7.645, -14.611], [0.518, 3.994, -14.614], [-1.28, 5.842, -13.908], [-7.363, 8.751, -13.905], [-4.864, 9.444, -13.884], [1.222, 6.521, -13.877], [-3.771, 5.259, -13.863], [-0.246, 1.494, -13.806], [-9.791, 7.981, -13.752], [-6.257, 4.395, -13.586], [-7.948, 10.67, -12.458], [-7.249, 6.804, -12.403], [-1.724, 7.755, -12.361], [-4.598, 7.341, -12.395], [-2.339, 2.661, -12.253], [0.216, 4.788, -12.338], [-9.605, 5.945, -12.261], [-4.336, 4.134, -11.818], [-7.875, 4.139, -11.732], [-10.114, 7.351, -10.179], [-2.001, 1.533, -10.049], [-5.997, 7.082, -10.106], [-2.053, 6.964, -10.026], [-7.99, 11.487, -10.056], [0.072, 5.681, -10.006], [-8.218, 5.819, -9.898], [-4.086, 5.558, -9.858], [-2.037, 8.471, -8.05], [-9.989, 8.518, -8.037], [-6.027, 8.544, -8.054], [-1.972, 2.84, -7.998], [-8.012, 9.967, -8.097], [0.036, 4.244, -8.031], [-8.032, 4.26, -8.022], [-4.028, 4.16, -7.916], [-8.028, 5.676, -6.021], [-6.021, 7.095, -6.021], [-4.014, 5.676, -6.021], [-2.007, 7.095, -6.021], [-12.041, 5.676, -6.021], [-10.034, 7.095, -6.021], [0.0, 5.676, -6.021], [-2.007, 1.419, -6.021], [-6.021, 8.514, -4.014], [-8.028, 4.257, -4.014], [-6.021, 2.838, -4.014], [-4.014, 4.257, -4.014], [-10.034, 8.514, -4.014], [-8.028, 9.934, -4.014], [-2.007, 2.838, -4.014], [0.0, 4.257, -4.014], [-8.028, 5.676, -2.007], [-6.021, 7.095, -2.007], [-4.014, 5.676, -2.007], [-2.007, 7.095, -2.007], [0.0, 0.0, -2.007], [-10.034, 7.095, -2.007], [0.0, 5.676, -2.007], [-2.007, 1.419, -2.007], [-6.021, 8.514, 0.0], [-8.028, 4.257, 0.0], [-6.021, 2.838, 0.0], [-4.014, 4.257, 0.0], [-10.034, 8.514, 0.0], [-8.028, 9.934, 0.0], [-2.007, 2.838, 0.0], [0.0, 4.257, 0.0], [-8.028, 5.676, 2.007], [-6.021, 7.095, 2.007], [-4.014, 5.676, 2.007], [-2.007, 7.095, 2.007], [-12.041, 5.676, 2.007], [-10.034, 7.095, 2.007], [0.0, 5.676, 2.007], [-2.007, 1.419, 2.007], [-6.021, 8.514, 4.014], [-8.028, 4.257, 4.014], [-6.021, 2.838, 4.014], [-4.014, 4.257, 4.014], [2.007, 2.838, 4.014], [-8.028, 9.934, 4.014], [-2.007, 2.838, 4.014], [0.0, 4.257, 4.014], [-8.028, 5.676, 6.021], [-6.021, 7.095, 6.021], [-4.014, 5.676, 6.021], [-2.007, 7.095, 6.021], [-12.041, 5.676, 6.021], [-10.034, 7.095, 6.021], [0.0, 5.676, 6.021], [-2.007, 1.419, 6.021], [-8.044, 4.148, 7.914], [-3.976, 4.244, 8.018], [-8.042, 9.926, 8.041], [-0.014, 4.317, 8.111], [-10.07, 8.583, 8.001], [-1.969, 8.518, 7.997], [-6.058, 8.47, 8.043], [-1.982, 2.805, 8.091], [-8.121, 5.568, 9.841], [3.874, 5.87, 9.869], [-3.932, 5.683, 9.986], [-10.03, 7.061, 9.936], [-6.082, 6.933, 9.996], [0.122, 5.843, 10.086], [-1.962, 7.184, 10.045], [-1.998, 1.683, 10.268], [-4.395, 9.742, 11.746], [-8.036, 10.592, 12.166], [-3.686, 4.697, 12.269], [-2.42, 8.286, 12.227], [-6.06, 7.685, 12.313], [-10.242, 6.936, 12.352], [0.263, 4.943, 12.501], [-6.123, 9.946, 13.567], [-1.676, 2.132, 13.67], [-7.659, 5.146, 13.816], [-2.705, 6.382, 13.823], [-5.228, 5.676, 13.825], [-0.202, 7.078, 13.808], [-8.69, 9.097, 13.825], [0.806, 2.927, 13.835], [0.058, 0.368, 14.439], [-3.415, 3.86, 14.542], [-4.416, 8.201, 14.557], [1.626, 5.33, 14.595], [-5.969, 3.211, 14.615], [-0.976, 4.648, 14.621], [-6.913, 7.471, 14.644], [-9.433, 6.747, 14.66], [-7.416, 9.602, 16.077], [-3.94, 6.01, 16.108], [-8.942, 4.639, 16.112], [-1.428, 6.763, 16.109], [-0.425, 2.477, 16.116], [-2.923, 1.774, 16.125], [-9.95, 8.885, 16.127], [-6.437, 5.323, 16.183], [0.335, 4.972, 16.872], [-10.705, 6.385, 16.906], [2.862, 5.697, 16.892], [-4.676, 3.563, 16.92], [-2.182, 4.248, 16.916], [-8.192, 7.122, 16.947], [-5.689, 7.818, 16.95], [-3.165, 8.521, 16.946], [-5.178, 5.691, 18.49], [-7.698, 4.975, 18.491], [-2.677, 6.39, 18.473], [0.832, 2.848, 18.451], [-6.184, 9.946, 18.473], [-1.67, 2.132, 18.47], [-8.691, 9.246, 18.469], [-0.16, 7.098, 18.454], [-6.935, 7.468, 19.281], [-9.451, 6.756, 19.282], [-4.429, 8.171, 19.294], [-0.916, 4.62, 19.265], [-11.953, 6.038, 19.29], [-3.43, 3.906, 19.28], [1.595, 5.33, 19.268], [-5.939, 3.197, 19.271], [-6.437, 5.336, 20.841], [-8.945, 4.624, 20.843], [-3.933, 6.045, 20.83], [-0.408, 2.492, 20.82], [-7.437, 9.586, 20.847], [-2.924, 1.778, 20.82], [-9.944, 8.879, 20.824], [-1.422, 6.751, 20.813], [-8.198, 7.108, 21.654], [-10.702, 6.394, 21.641], [-5.676, 7.824, 21.656], [-2.174, 4.264, 21.623], [2.852, 5.683, 21.641], [-4.674, 3.56, 21.643], [0.329, 4.97, 21.632], [-3.17, 8.529, 21.647]]}, "structure_relaxed_in_r2scan": {"lattice_angstrom": [[4.014, 5.676, 0.0], [-12.041, 5.676, 0.0], [-4.45, 1.899, 40.173]], "species": ["Ru", "Ru", "Ru", "Ru", "Ru", "Ru", "Ru", "Ru", "Ru", "Ru", "Ru", "Ru", "Ru", "Ru", "Ru", "Ru", "Ru", "Ru", "Ru", "Ru", "Ru", "Ru", "Ru", "Ru", "Ru", "Ru", "Ru", "Ru", "Ru", "Ru", "Al", "Ru", "As", "Al", "Al", "Al", "Al", "As", "Ru", "As", "As", "As", "As", "As", "As", "Al", "Al", "Al", "Al", "Al", "Al", "Al", "Al", "As", "As", "As", "As", "Al", "As", "Al", "As", "Al", "As", "Al", "As", "Al", "As", "Al", "As", "Al", "As", "Al", "As", "Al", "As", "Al", "As", "Al", "As", "Al", "As", "Al", "As", "Al", "As", "Al", "As", "Al", "As", "Al", "As", "Al", "As", "Al", "As", "Al", "As", "Al", "As", "Al", "As", "Al", "As", "Al", "As", "Al", "As", "Al", "As", "Al", "As", "Al", "As", "As", "As", "As", "As", "Al", "Al", "Al", "Al", "Al", "Al", "Al", "As", "As", "Al", "As", "As", "As", "As", "As", "Al", "Al", "Al", "As", "Ru", "Al", "Ru", "Ru", "Ru", "Ru", "Ru", "Ru", "Ru", "Ru", "Al", "Ru", "Ru", "Ru", "Ru", "Ru", "Ru", "Ru", "Ru", "Ru", "Ru", "Ru", "Ru", "Ru", "Ru", "Ru", "Ru", "Ru", "Ru", "Ru", "Ru", "Ru", "Ru", "Ru", "Ru", "Ru", "Ru", "Ru", "Ru", "Ru", "Ru", "Ru", "Ru", "Ru", "Ru", "Ru", "Ru", "Ru", "Ru", "Ru", "Ru", "Ru", "Ru", "Ru", "Ru", "Ru", "Ru", "Ru", "Ru", "Ru", "Ru", "Ru", "Ru", "Ru"], "cartesian_positions_angstrom": [[-7.794, 10.879, -17.01], [-6.768, 6.597, -16.996], [-0.745, 3.777, -16.975], [-9.29, 5.933, -16.982], [1.761, 4.502, -16.993], [-3.246, 3.053, -16.935], [-4.266, 7.36, -16.949], [-1.748, 8.076, -16.947], [-6.035, 9.092, -16.192], [-8.541, 8.392, -16.22], [-2.497, 5.541, -16.168], [1.014, 1.999, -16.225], [-1.482, 1.304, -16.136], [-0.004, 6.25, -16.17], [-7.519, 4.124, -16.138], [-5.011, 4.85, -16.13], [-10.522, 5.525, -14.739], [2.962, 4.902, -14.699], [-1.986, 3.412, -14.662], [-8.066, 6.215, -14.691], [-4.483, 2.688, -14.686], [-5.586, 6.983, -14.678], [-2.995, 7.712, -14.634], [0.568, 4.102, -14.64], [-1.228, 5.88, -13.901], [-7.322, 8.808, -13.884], [-4.82, 9.539, -13.88], [1.259, 6.608, -13.867], [-3.755, 5.332, -13.861], [-0.194, 1.6, -13.735], [-9.749, 8.039, -13.818], [-6.229, 4.444, -13.575], [-7.938, 10.719, -12.424], [-7.165, 6.798, -12.42], [-1.642, 7.779, -12.356], [-4.527, 7.386, -12.443], [-2.264, 2.628, -12.14], [-0.253, 4.274, -12.318], [-9.58, 6.007, -12.315], [-4.253, 4.163, -11.823], [-7.852, 4.156, -11.713], [-10.153, 7.287, -10.181], [-2.107, 1.39, -10.01], [-6.006, 7.107, -10.094], [-2.046, 6.969, -10.029], [-8.055, 11.452, -10.021], [-0.015, 5.54, -10.076], [-8.198, 5.838, -9.892], [-4.093, 5.598, -9.867], [-2.032, 8.472, -8.057], [-10.019, 8.494, -8.055], [-6.034, 8.546, -8.047], [-2.018, 2.8, -8.019], [-8.04, 9.942, -8.067], [-0.006, 4.203, -8.024], [-8.034, 4.261, -8.018], [-4.033, 4.179, -7.931], [-8.028, 5.676, -6.021], [-6.021, 7.095, -6.021], [-4.014, 5.676, -6.021], [-2.007, 7.095, -6.021], [-12.041, 5.676, -6.021], [-10.034, 7.095, -6.021], [0.0, 5.676, -6.021], [-2.007, 1.419, -6.021], [-6.021, 8.514, -4.014], [-8.028, 4.257, -4.014], [-6.021, 2.838, -4.014], [-4.014, 4.257, -4.014], [-10.034, 8.514, -4.014], [-8.028, 9.934, -4.014], [-2.007, 2.838, -4.014], [0.0, 4.257, -4.014], [-8.028, 5.676, -2.007], [-6.021, 7.095, -2.007], [-4.014, 5.676, -2.007], [-2.007, 7.095, -2.007], [0.0, 0.0, -2.007], [-10.034, 7.095, -2.007], [0.0, 5.676, -2.007], [-2.007, 1.419, -2.007], [-6.021, 8.514, 0.0], [-8.028, 4.257, 0.0], [-6.021, 2.838, 0.0], [-4.014, 4.257, 0.0], [-10.034, 8.514, 0.0], [-8.028, 9.934, 0.0], [-2.007, 2.838, 0.0], [0.0, 4.257, 0.0], [-8.028, 5.676, 2.007], [-6.021, 7.095, 2.007], [-4.014, 5.676, 2.007], [-2.007, 7.095, 2.007], [-12.041, 5.676, 2.007], [-10.034, 7.095, 2.007], [0.0, 5.676, 2.007], [-2.007, 1.419, 2.007], [-6.021, 8.514, 4.014], [-8.028, 4.257, 4.014], [-6.021, 2.838, 4.014], [-4.014, 4.257, 4.014], [2.007, 2.838, 4.014], [-8.028, 9.934, 4.014], [-2.007, 2.838, 4.014], [0.0, 4.257, 4.014], [-8.028, 5.676, 6.021], [-6.021, 7.095, 6.021], [-4.014, 5.676, 6.021], [-2.007, 7.095, 6.021], [-12.041, 5.676, 6.021], [-10.034, 7.095, 6.021], [0.0, 5.676, 6.021], [-2.007, 1.419, 6.021], [-8.036, 4.143, 7.912], [-3.968, 4.235, 7.995], [-8.019, 9.958, 8.063], [0.004, 4.312, 8.096], [-10.034, 8.596, 7.984], [-1.964, 8.517, 7.996], [-6.058, 8.472, 8.05], [-1.968, 2.801, 8.093], [-8.096, 5.529, 9.868], [3.903, 5.903, 9.92], [-3.936, 5.676, 9.957], [-9.989, 7.047, 9.873], [-6.077, 6.927, 9.988], [0.137, 5.854, 10.063], [-1.958, 7.158, 10.012], [-1.991, 1.699, 10.264], [-4.352, 9.684, 11.788], [-7.942, 10.758, 12.267], [-3.7, 4.706, 12.258], [-2.339, 8.196, 12.224], [-6.038, 7.622, 12.33], [-9.795, 7.477, 12.232], [0.236, 4.949, 12.489], [-6.123, 9.89, 13.637], [-1.69, 2.117, 13.746], [-7.692, 5.168, 13.812], [-2.713, 6.371, 13.852], [-5.245, 5.66, 13.842], [-0.222, 7.098, 13.809], [-8.679, 9.112, 13.793], [0.788, 2.91, 13.832], [0.047, 0.348, 14.54], [-3.427, 3.892, 14.555], [-4.411, 8.156, 14.613], [1.608, 5.31, 14.59], [-5.99, 3.234, 14.633], [-0.985, 4.646, 14.619], [-6.92, 7.489, 14.685], [-9.474, 6.734, 14.647], [-7.44, 9.585, 16.131], [-3.962, 5.98, 16.134], [-8.968, 4.651, 16.113], [-1.444, 6.779, 16.089], [-0.44, 2.468, 16.137], [-2.942, 1.777, 16.145], [-9.971, 8.904, 16.088], [-6.465, 5.319, 16.197], [0.311, 4.971, 16.885], [-10.724, 6.365, 16.92], [2.839, 5.703, 16.914], [-4.706, 3.56, 16.929], [-2.195, 4.22, 16.918], [-8.235, 7.158, 16.942], [-5.716, 7.803, 16.982], [-3.184, 8.502, 16.96], [-5.204, 5.68, 18.503], [-7.71, 4.976, 18.496], [-2.688, 6.384, 18.482], [0.822, 2.85, 18.461], [-6.189, 9.927, 18.49], [-1.685, 2.127, 18.489], [-8.713, 9.251, 18.494], [-0.179, 7.08, 18.468], [-6.955, 7.465, 19.29], [-9.464, 6.755, 19.315], [-4.445, 8.159, 19.313], [-0.931, 4.609, 19.28], [-11.968, 6.027, 19.303], [-3.446, 3.905, 19.296], [1.575, 5.324, 19.294], [-5.954, 3.179, 19.284], [-6.454, 5.325, 20.832], [-8.966, 4.609, 20.842], [-3.951, 6.038, 20.831], [-0.429, 2.48, 20.816], [-7.461, 9.582, 20.837], [-2.944, 1.764, 20.818], [-9.967, 8.874, 20.822], [-1.439, 6.738, 20.808], [-8.212, 7.103, 21.654], [-10.717, 6.387, 21.641], [-5.706, 7.822, 21.662], [-2.192, 4.262, 21.627], [2.832, 5.687, 21.659], [-4.697, 3.56, 21.641], [0.311, 4.966, 21.635], [-3.184, 8.529, 21.646]]}}], "notes_on_the_results": {"notes": ["in 1 of its 4 cells the two crystals have mixed, so the interface isn't abrupt: the barrier there is that of the mixed layer found, and not of the contact's own crystal and face, and the interface energy includes the heat of that reaction, as far as this thin cell and short search let it go", "the search could add or remove atoms at the chemical potentials given, as if from a reservoir, and the interface energy includes what that gained; had the two crystals been their only source, with pure elements left over, the same cells would give 1.50 J/m², or less if those elements reacted in turn"]}, "run_times": ["structure search with the learned potential PET-MAD, 6 runs (100 to 242 atoms): 626 to 959 s each on 16 vCPUs (AMD EPYC, Intel Xeon).", "r²SCAN relaxation in our DFT code, 3 runs (160 to 200 atoms): 223 to 424 s each on 16 vCPUs (AMD EPYC, Intel Xeon).", "r²SCAN single point in our DFT code (160 atoms): 347 s on 60 vCPUs (AMD EPYC).", "r²SCAN single point in our DFT code, 3 runs (174 to 242 atoms): 195 to 444 s each on 60 vCPUs (AMD EPYC, Intel Xeon).", "r²SCAN relaxation in our DFT code (242 atoms): 857 s on 60 vCPUs (AMD EPYC)."]}